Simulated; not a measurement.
{"step": "Ta(NH3)Br5* → TaBr5* + NH3*", "face": "ε-TaN(10-11)", "about": "Part of a network of reactions for the thermal atomic layer deposition of TaN on itself. The slab was cut from the crystal at rev-vdW-DF2's lattice (a = 5.210, c = 2.913 Å), and is 9.2 Å thick, with its lowest 58% of atoms held and N outermost. In rev-vdW-DF2 it had the lowest surface energy of 12 endings with the film's own formula, of 4 low-index faces that aren't polar, each in its smallest cell. In rev-vdW-DF2's tests of this slab with Cl, CO and an adatom, a finer k-mesh than the energies' moved an energy of adsorption by up to 0.02 eV (0.7%), a wider cell (where the site was the same) by 0.006 eV (0.3%), and more held layers by 0.03 eV (1.1%), where the percentages are of those energies' mean size. Vibrations are taken on a rigid slab, so by the reduced mass the stretch of a bond to one of its N, other than H's, can be a quarter or more too low. The film is taken to be this form of the crystal, though it may grow in another, or be amorphous.", "method": "Plane-wave PAW DFT in our DFT code. rev-vdW-DF2 made the structures and vibrations, from starts that learned potentials proposed, and r²SCAN+rVV10, optB88-vdW and RPBE are single points on those structures. optB88-vdW is close kin to rev-vdW-DF2, so their agreement shows little, and RPBE has no dispersion, so it binds large fragments too weakly. A star marks what is adsorbed. Each fragment is alone in its cell on a clean face, where a film that grows is crowded and rough. Energies are electronic, with no zero-point energy unless they say so. The slab is Ta48N48, with its lowest 56 atoms held, in a cell of 1.12 nm² by 27.5 Å, with a dipole correction. Its k-mesh is 2×2 shifted for structures and 3×3 shifted for energies, which are extrapolated from a Gaussian smearing of 0.2 eV. Each energy had a search for lower electronic states. rev-vdW-DF2's also tested for a magnet, and the other methods have spin only where it found one. Wavenumbers are with the slab held still, so by the reduced mass the stretch of a bond to one of its atoms is too low, by up to about half where that atom is much the lighter. Reactants and products are each at their lowest found, and apart, from runs that aren't among those timed here. For a metal complex that any cycle doses, a whole silane, H2, O2, O3 and N2O, that is only among the forms in which it lands from the gas. Atoms count as bonded within 1.22 times the sum of their covalent radii plus 0.1 Å, and hollows of different stacking aren't told apart.", "search": "The learned potential PET-MAD began 36 scans and 80 guesses with the bonds half made, and refined the lowest. Another learned potential climbed from 32 copies of the lowest tops. DFT tried 4 of the lowest paths, and a lower one may exist. Moves between sites and conformers are taken to be faster than the step. One calculator jumped between all these structures, which is the likely cause of any warning on its trajectory's energy.", "known_errors": ["Against 15 barriers of small molecules on Ru, Rh, Ir and NiAl, derived from measurements (three are those of functionals that match molecular beams, one of them RPBE), the mean absolute error was 0.41 eV (46% of the mean size) in rev-vdW-DF2, 0.50 (55%) in r²SCAN+rVV10, 0.35 (39%) in optB88-vdW and 0.16 (18%) in RPBE. On average rev-vdW-DF2 put the 7 from the gas 0.56 eV (77%) too low, the 5 splittings on the surface 0.29 eV (31%) too low and the 3 recombinations 0.28 eV (22%) too high. In rev-vdW-DF2, 29 differences between them of over 0.2 eV (0.87 on average) were 58% off, and 86% had the right sign. So rev-vdW-DF2 missed our pass mark (0.2 eV and 25%, with differences under 50% off and 85% right in sign). RPBE met it. Trends between faces are barely tested. No measured case had a halogen, a precursor or a large ligand, or was on Mo or a silicide.", "In all 26 whole reactions that were checked against tabulated enthalpies (of metal halides, carbonyls and RuO₄), all four methods put the way from the gaseous precursor to the film too far uphill, by a mean 1.6 to 1.9 eV a molecule (47% to 57% of the mean size). Their spread doesn't show this error, and how it's shared among the steps is unknown.", "A random 162 steps were searched again on PET-MAD alone, about three times as hard and from another seed. In rev-vdW-DF2 its top was over 0.1 eV lower (about 14% of a typical barrier) in 24, and that much higher in 11. Only 10 of the lower ones were converged saddles that lead to the products, and those were at most 0.5 eV lower.", "As a test of the program alone, VASP made r²SCAN+rVV10 single points on the same structures for 1099 steps of smaller fragments without spin. Its barriers differed from our DFT code's by a mean 0.004 eV (0.6% of their mean size), and by at most 0.03."], "outcome": "On the lowest proposed path DFT couldn't converge this step's saddle, so the barrier is only an estimate, which may be too high or too low. The top is no stationary point: DFT relaxed it with its reacting coordinates held where PET-MAD's path was highest, and with springs on any other bond within the adsorbate that was about to part. Its distances from the slab were held too, as a first relaxation slid away from that point or was otherwise unsound. ", "in_rev-vdW-DF2": {"apart": {"Ta(NH3)Br5*": "Ta to 1 Ta; Br to 1 Ta; Br to 2 Ta", "NH3*": "N to 1 Ta"}, "at_the_top": {"bonds_to_the_slab_Å": {"Br3–Ta(s)": [2.64], "Br6–Ta(s)": [2.75, 3.22]}, "own_bonds_Å": {"Ta1–Br2": 2.5, "Ta1–Br3": 2.82, "Ta1–Br4": 2.48, "Ta1–Br5": 2.5, "Ta1–Br6": 2.72, "Ta1–N7": 2.22}, "bader_charge_e": -0.75, "bader_charges_e": {"Ta1": 1.9, "Br2": -0.53, "Br3": -0.61, "Br4": -0.51, "Br5": -0.52, "Br6": -0.61, "N7": -1.07}, "work_function_eV": {"clean": 4.28, "with_it": 3.83}, "d_band_centre_of_the_bonded_atoms_when_clean_eV": 0.84, "moment_of_the_cell_μB": 0.92, "largest_move_of_a_slab_atom_Å": 0.07, "wavenumbers_cm-1": "1 18 24 31 34 43 63 68 73 83 95 98 107 115 129 145 148 188 195 221 236 419 653 686 1235 1578 1599 3307 3400 3419"}}, "notes": ["TaBr5* has no energy, as it relaxed to TaBr3* + 2 Br*.", "Past the top further bonds part, to give TaBr4* + NH3* + Br*, so the path doesn't end at the equation's products, and any backward rate follows only from detailed balance.", "In RPBE the top lies below the reactants or the products, so the barrier is only the rise to the higher of those."], "run_times": ["a search for a fragment's poses with the learned potential PET-MAD (106 atoms): 769 s on 16 vCPUs (Intel Xeon).", "a search for a step's saddles with the learned potential PET-MAD (106 atoms): 3,138 s on 16 vCPUs (AMD EPYC).", "rev-vdW-DF2 search for a saddle and its ends in our DFT code, with the learned potential PET-MAD choosing the steps (106 atoms): 34,099 s on 16 vCPUs (Intel Xeon).", "rev-vdW-DF2 relaxation of a slab in our DFT code (96 atoms): 72 s on 16 vCPUs (AMD EPYC).", "rev-vdW-DF2 single point on a slab in our DFT code, with a search for lower electronic states, 2 runs (96 atoms): 88 to 674 s each on 16 vCPUs (AMD EPYC, Intel Xeon).", "r²SCAN+rVV10 single point on a slab in our DFT code, with a search for lower electronic states (96 atoms): 280 s on 16 vCPUs (AMD EPYC).", "optB88-vdW single point on a slab in our DFT code, with a search for lower electronic states (96 atoms): 127 s on 16 vCPUs (Intel Xeon).", "RPBE single point on a slab in our DFT code, with a search for lower electronic states (96 atoms): 103 s on 16 vCPUs (Intel Xeon).", "searches for saddles and their ends with a learned potential, and not DFT (106 atoms): 44 s on one shared H100.", "rev-vdW-DF2 relaxation of a held top in our DFT code, with the learned potential PET-MAD choosing the steps (106 atoms): 344 s on 16 vCPUs (AMD EPYC).", "rev-vdW-DF2 single point on a slab in our DFT code, with a search for lower electronic states (106 atoms): 588 s on 32 vCPUs (Intel Xeon).", "r²SCAN+rVV10 single point on a slab in our DFT code, with a search for lower electronic states (106 atoms): 1,060 s on 32 vCPUs (AMD EPYC).", "optB88-vdW single point on a slab in our DFT code, with a search for lower electronic states (106 atoms): 539 s on 32 vCPUs (Intel Xeon).", "RPBE single point on a slab in our DFT code, with a search for lower electronic states (106 atoms): 435 s on 32 vCPUs (Intel Xeon).", "rev-vdW-DF2 force constants of an adsorbate by finite differences in our DFT code, 2 runs (106 atoms): 1,561 to 1,841 s each on 16 vCPUs (AMD EPYC, Intel Xeon)."]}